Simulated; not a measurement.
{"formula": "Al4SbAs3", "space_group": "P-43m", "property": "Seebeck coefficient against doping and temperature", "of": {"carriers": "holes"}, "method": {"name": "Boltzmann equation at a constant relaxation time, on r²SCAN's bands with spin–orbit coupling and without rVV10", "program": "The DFT code and BoltzTraP2 26.3.1", "known_error": "In our tests on 18 doped crystals with gaps under 1 eV in r²SCAN, it missed 76 measured coefficients by 24 μV/K in the median, and nine in ten by under 100."}, "notes": ["BoltzTraP2 interpolated the bands from 95 k-points that symmetry leaves distinct, and misses further points near the edges by about 1 meV.", "Each mass is that of one parabolic band with as many holes and the same conductivity or Seebeck coefficient.", "While one sign of carrier conducts, the coefficient depends on how the relaxation time changes with energy, and not on its length. The second set of values has scattering in proportion to the density of states, which in doped crystals missed measurements by more, nearly always falling short, and sometimes had the wrong sign.", "Doping only moves the Fermi level in the static crystal's bands, which is crude at 10²¹ per cm³. Phonon drag and polarons are left out, and whether the crystal can be so doped or so heated isn't calculated.", "The remaining notes are on the crystal's structure and ground state.", "Without spin–orbit coupling, a narrow gap in r²SCAN+rVV10 of a compound of Sb, Te, Hg or Tl can be too wide as well as too narrow.", "With spin–orbit coupling a gap in r²SCAN+rVV10 is usually too narrow, so it needn't be nearer the real one than the gap without."], "caution": "Some of these results are doubtful; see the notes after them.", "structure": {"cell": {"a": 5.79}, "sites": [["Al", "4e", 0.2591, 0.2591, 0.2591], ["Sb", "1a", 0, 0, 0], ["As", "3c", 0, 0.5, 0.5]], "relaxed_in": "r²SCAN+rVV10", "starting_structure": "an ordered model of a disordered alloy, made by putting other elements into a structure from the Materials Project or the Crystallography Open Database and relaxing it with the learned potential PET-OMat"}, "values": {"net_doping_per_cm3": [1e+18, 1e+19, 1e+20, 1e+21], "seebeck_coefficient_microvolt_per_K": {"300 K": [471, 277, 117, 43], "600 K": [582, 386, 204, 86], "900 K": [628, 458, 269, 124]}, "seebeck_coefficient_with_scattering_by_density_of_states_microvolt_per_K": {"300 K": [407, 216, 66, 17], "600 K": [505, 310, 132, 35], "900 K": [382, 369, 184, 55]}, "conductivity_over_relaxation_time_1e18_per_ohm_m_s": {"300 K": [0.054, 0.54, 5.0, 42], "600 K": [0.049, 0.49, 4.7, 41], "900 K": [0.047, 0.46, 4.5, 40]}, "undoped_seebeck_coefficient_microvolt_per_K": {"600 K": -294, "900 K": -176}, "undoped_seebeck_coefficient_with_scattering_by_density_of_states_microvolt_per_K": {"600 K": -765, "900 K": -523}, "undoped_conductivity_over_relaxation_time_1e18_per_ohm_m_s": {"600 K": 0.00031, "900 K": 0.013}, "undoped_carriers_of_each_sign_per_cm3": {"600 K": 2000000000000000.0, "900 K": 9.1e+16}, "fermi_level_below_the_valence_band_top_eV": {"300 K": [-0.07, -0.01, 0.08, 0.31], "600 K": [-0.21, -0.09, 0.05, 0.3], "900 K": [-0.38, -0.2, 0.0, 0.27]}, "conductivity_mass_in_electron_masses": {"300 K": [0.52, 0.52, 0.56, 0.68], "600 K": [0.57, 0.57, 0.6, 0.68], "900 K": [0.61, 0.62, 0.63, 0.7]}, "seebeck_mass_in_electron_masses": {"300 K": [0.84, 0.85, 0.94, 1.5], "600 K": [1.0, 1.0, 1.1, 1.5], "900 K": [1.2, 1.2, 1.2, 1.6]}, "highest_power_factor_over_relaxation_time_1e10_W_per_m_K2_s": {"300 K": 7.8, "600 K": 30, "900 K": 62}, "doping_at_that_power_factor_per_cm3": {"300 K": 9e+20, "600 K": 1e+21, "900 K": 1e+21}, "seebeck_coefficient_at_that_power_factor_microvolt_per_K": {"300 K": 45, "600 K": 86, "900 K": 124}, "with_a_coefficient_of_at_least_100_microvolt_per_K": {"highest_power_factor_over_relaxation_time_1e10_W_per_m_K2_s": {"300 K": 7.0, "600 K": 29}, "doping_at_that_power_factor_per_cm3": {"300 K": 1e+20, "600 K": 7e+20}, "seebeck_coefficient_at_that_power_factor_microvolt_per_K": {"300 K": 100, "600 K": 101}}, "gap_of_these_bands_eV": 0.96}, "ground_state": {"method": "r²SCAN+rVV10", "program": "dft", "energy_above_hull_meV_per_atom": 30, "magnetic_order": "none"}, "notes_on_the_results": {"notes": ["The undoped crystal's own electrons and holes change the coefficient by 10 μV/K or more up to 10¹⁸ per cm³ at 900 K, and the second set's often at heavier doping and lower temperature too. Those values hang on the gap, and on giving electrons and holes the same relaxation time. r²SCAN usually makes a gap too narrow. HSE06 gives these bands a gap of 1.21 eV.", "The bands have a gap of 0.96 eV, against a gap of 1.10 eV without spin–orbit coupling.", "Within 0.3 eV of their top, the valence bands have maxima at Γ (one valley, shared by 2 bands).", "The undoped values hang on the gap, and the coefficient above all on the assumption that electrons and holes have the same relaxation time. At 600 and 900 K they hold only for a perfect crystal, since a real one's defects can outnumber so few carriers. At 300 K the gap is too wide for the sums to give them.", "The highest power factor is sought among the dopings of 10¹⁷ to 10²¹ per cm³ that give the coefficient the carriers' own sign, and leave the Fermi level within 0.5 eV of the gap. At 600 and 900 K it is still rising at one of those limits. At 300 and 600 K its coefficient is under 100 μV/K in size, so the carriers' own conduction of heat would leave a poor thermoelectric."]}, "run_times": {"this_property": ["r²SCAN single point, 2 runs (8 atoms): 7 s (54 k-points) and 8 s (256 k-points) on 4 vCPUs (AMD EPYC).", "r²SCAN single point with band energies, 2 runs (8 atoms, 54 k-points): 5 s (bands at 2 k-points) and 8 s (bands at 19 k-points) on 4 vCPUs (AMD EPYC).", "r²SCAN+SOC single point with band energies, 2 runs (8 atoms, 54 k-points): 11 s (bands at 2 k-points) and 17 s (bands at 19 k-points) on 4 vCPUs (AMD EPYC).", "r²SCAN+SOC single point with band energies, 2 runs (8 atoms, 54 k-points): 8 s (bands at 43 k-points) and 13 s (bands at 59 k-points) on 16 vCPUs (AMD EPYC).", "BoltzTraP2, band interpolation and Boltzmann transport (8 atoms, 16 bands, 95 irreducible k-points): 15 s on 4 vCPUs (AMD EPYC).", "BoltzTraP2, band interpolation and search for valleys (8 atoms, 16 bands, 95 irreducible k-points): 13 s on 4 vCPUs (AMD EPYC).", "Together these used 11 vCPU-minutes."]}}